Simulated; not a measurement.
{"formula": "C12H12N4", "space_group": "P2_1/c", "property": "effective masses", "method": {"name": "r²SCAN+rVV10 without spin–orbit coupling or phonons, as the bare bands' conductivity masses, averaged over each edge's carriers at 300 K", "program": "The DFT code and BoltzTraP2 26.3.1"}, "notes": ["A carrier's mass is the harmonic mean over directions.", "The distance to the next band is the least at one k-point, among the states within 0.1 eV of the edge.", "A density-of-states mass gives the effective density of states at 300 K, and can lie under the conductivity mass where a band isn't parabolic.", "Values are capped at 50 mₑ. A heavier mass is only rough, and the interpolation's noise can make it far too light.", "Coordinates of k are in the reciprocal axes of the conventional cell.", "The remaining notes are on the crystal's structure and ground state.", "In a crystal of molecules, the gap in r²SCAN+rVV10 was typically 35 to 45% narrower than by G₀W₀ in our tests."], "structure": {"cell": {"a": 9.49, "b": 5.827, "c": 9.629, "beta": 116.55}, "sites": [["C", "4e", 0.0477, 0.2411, 0.4044], ["C", "4e", 0.065, 0.0392, 0.4923], ["C", "4e", 0.1882, 0.1682, 0.8907], ["C", "4e", 0.208, 0.5837, 0.0695], ["C", "4e", 0.3405, 0.2392, 0.0309], ["C", "4e", 0.3489, 0.0001, 0.5536], ["H", "4e", 0.1788, -0.0176, 0.8765], ["H", "4e", 0.186, 0.2569, 0.2853], ["H", "4e", 0.3455, 0.1541, 0.1343], ["H", "4e", 0.3484, 0.5823, 0.9507], ["H", "4e", 0.4422, 0.1798, 0.0163], ["H", "4e", 0.4563, 0.5523, 0.1545], ["N", "4e", 0.0888, 0.6524, 0.6651], ["N", "4e", 0.2182, 0.7341, 0.6547]], "relaxed_in": "r²SCAN+rVV10", "starting_structure": "a measured one from the Crystallography Open Database"}, "values": {"electron_mass_mₑ": 3.5, "electron_masses_by_direction_mₑ": {"along b": 2.3, "along c": 2.4, "normal to the bc plane": "over 50"}, "electron_density_of_states_mass_mₑ": 5.2, "effective_density_of_conduction_states_at_300_K_per_cm3": 3e+20, "conduction_bottom_at": "Γ", "distance_to_the_next_conduction_band_eV": 0.0, "hole_mass_mₑ": "over 50", "hole_masses_by_direction_mₑ": {"along b": "over 50", "at 6° from the normal to the bc plane": "over 50", "at 6° from c": "over 50"}, "hole_density_of_states_mass_mₑ": 30, "effective_density_of_valence_states_at_300_K_per_cm3": 4.1e+21, "valence_top_at": "near k = (0.14, 0.16, −0.34)", "distance_to_the_next_valence_band_eV": 0.0}, "ground_state": {"method": "r²SCAN+rVV10", "program": "dft", "energy_above_hull_meV_per_atom": 230, "magnetic_order": "none"}, "notes_on_the_results": {"notes": ["Electrons, whose edge lies at Γ: 2.33 mₑ along b, 2.36 along c and 110 normal to the bc plane, with a harmonic mean of 3.48. Their density-of-states mass, with all bands and valleys, is 5.23 mₑ. At the edge's own wavevector, the next band lies 0.40 eV higher. Among the states within 0.1 eV of the edge, that vertical distance falls to zero.", "The valence band comes within 0.02 eV of its top at Γ too.", "Holes, whose edge lies at a point near k = (0.14, 0.16, −0.34): 69 mₑ along b, 70 at 6° from the normal to the bc plane and 150 at 6° from c, with a harmonic mean of 84. Their band comes within 0.02 eV of that edge at Γ, where the gap counts as direct. Their density-of-states mass, with all bands and valleys, is 29.8 mₑ. At the edge's own wavevector, the next band lies 0.03 eV lower. Among the states within 0.1 eV of the edge, that vertical distance falls to zero.", "The remaining notes are on the crystal's structure and ground state.", "Its volume ends 6% smaller than in the measured structure from which it began. The calculation leaves out thermal and zero-point expansion."], "on_the_method": {"known_error": "We have no test on crystals of molecules or on bands as narrow as its electrons' and holes', whose masses depend strongly on the functional, and whose real carriers often hop as small polarons."}}, "run_times": {"this_property": ["r²SCAN+rVV10 single point with band energies, 6 runs (56 atoms, 24 k-points): from 6 s (bands at 1 k-point) to 32 s (bands at 320 k-points) on 16 vCPUs (AMD EPYC), summing to 1.9 min.", "BoltzTraP2, band interpolation and Boltzmann transport (56 atoms, 6 bands, 528 irreducible k-points): 3 s on 4 vCPUs (AMD EPYC).", "Together these used 31 vCPU-minutes."]}}